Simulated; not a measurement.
{"formula": "K3AgCr2O8", "space_group": "P-3m1", "property": "band gap", "method": {"name": "HSE06, without phonons or spin–orbit coupling, but for the values that name the coupling", "program": "dft", "known_error": "We have no test on chromates, and in our tests on 35 oxides of other early transition metals with wide gaps, HSE06 lay 1.0 eV above the measured edge of absorption on average."}, "notes": ["The chromate ion also absorbs light below this gap, by an excitation within the ion, so the gap is no edge of absorption."], "structure": {"cell": {"a": 5.814, "c": 7.528}, "sites": [["K", "1a", 0, 0, 0], ["K", "2d", "1/3", "2/3", 0.341], ["Ag", "1b", 0, 0, 0.5], ["Cr", "2d", "1/3", "2/3", 0.7815], ["O", "2d", "1/3", "2/3", 0.9966], ["O", "6i", 0.1797, 0.8203, 0.7038]], "relaxed_in": "r²SCAN", "starting_structure": "a calculated one, made by putting other elements into a structure from the Materials Project or the Crystallography Open Database and relaxing it with the learned potential PET-OMat"}, "values": {"band_gap_eV": 3.67, "gap_type": "indirect", "valence_top_at": "Γ", "conduction_bottom_at": "L", "least_direct_gap_eV": 3.71, "least_direct_gap_at": "L", "band_gap_with_spin_orbit_eV": 3.6}, "ground_state": {"method": "r²SCAN", "program": "dft", "energy_above_hull_meV_per_atom": 0, "band_gap_eV": 2.47, "magnetic_order": "none"}, "notes_on_the_results": {"notes": ["The gap with spin–orbit coupling is HSE06's, less the 0.07 eV that the coupling takes from the gap in r²SCAN on this structure."]}, "run_times": {"this_property": ["HSE06 single point with band energies (14 atoms, 48 k-points, bands at 4 k-points): 25 s on 16 vCPUs (Intel Xeon).", "r²SCAN+SOC single point with band energies (14 atoms, 48 k-points, with a search for the band edges over many further k-points): 6 s on 16 vCPUs (AMD EPYC).", "Together these used 8.3 vCPU-minutes.", "Of these, the runs added for a study of the band edges with spin–orbit coupling (methods run: r²SCAN+SOC) used 96 vCPU-seconds.", "A calculation may also rest on runs that weren't added for it."]}}